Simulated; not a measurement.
{"formula": "YRh2Ir", "space_group": "R-3m", "property": "orbital make-up of the electronic states", "method": {"name": "r²SCAN, with Löwdin's projections of the states", "program": "our DFT code", "known_error": "In our tests on 61 crystals, our DFT code and VASP agreed within 0.05 eV on a centre and 1 point on a share nine times in ten, but another choice of orbitals often changes a share by 10 to 60% of itself, and typically moves a centre by 0.1 eV, or by 0.3 for an early metal's d and 0.7 for a metal's p."}, "notes": ["Our DFT code projects the states on free atoms' orbitals, made orthogonal by Löwdin's method, and our own script averages over energy, so counts and shares are approximate.", "A shell's centre is the mean energy of the middle 80% of its filled states, over all its element's atoms, and its marks are the means around their 10% and 90% points. Its count includes its share of the bonds, so a formally empty shell has one too.", "Energies are from the Fermi level, and states are counted down to −12 eV, or −17 for Y 4d. A shell may have gaps between its marks, so its centre is a mean and needn't be a level. Weight in a distant band can pull a mark far out, and the centre too.", "Densities of states are of both spins, and are converged to about 5%, except beside narrow peaks and in dips. Those at the Fermi level are averaged over about 0.1 eV, so beside a steep edge they take in its tail.", "The rest of the states lies in shells that aren't named, such as most elements' outer s, or in no orbital, as between the atoms. Most metals' empty p shells aren't projected on, so their neighbours' counts and shares take in part of that weight.", "The d shell of Y is wide enough to take in part of the neighbours' states, so its weight in the filled states and at the Fermi level can be too high.", "These states are calculated without spin–orbit coupling, which would split Ir 5d."], "structure": {"cell": {"a": 5.236, "c": 26.167}, "sites": [["Y", "3a", 0, 0, 0], ["Y", "6c", 0, 0, 0.1387], ["Rh", "18h", 0.1655, 0.8345, 0.4152], ["Ir", "3b", 0, 0, 0.5], ["Ir", "6c", 0, 0, 0.3325]], "relaxed_in": "r²SCAN", "starting_structure": "a calculated one from the Alexandria database"}, "values": {"filled_shells": {"Y 4d": {"electrons_per_atom": 2.0, "centre_eV": -2.54, "lower_mark_eV": -4.9, "upper_mark_eV": -0.6}, "Rh 4d": {"electrons_per_atom": 8.2, "centre_eV": -2.77, "lower_mark_eV": -5.0, "upper_mark_eV": -0.7}, "Ir 5d": {"electrons_per_atom": 8.0, "centre_eV": -2.76, "lower_mark_eV": -5.0, "upper_mark_eV": -0.4}}, "states_at_the_fermi_level_per_eV_per_atom": 0.91, "mean_states_per_eV_per_atom_in_ranges_from_the_fermi_level": {"−1.5 to 0 eV": 1.29, "−0.3 to 0 eV": 1.11, "0 to 0.3 eV": 0.75, "0 to 1.5 eV": 0.68}, "shares_at_the_fermi_level_percent": {"Rh 4d": 47, "Ir 5d": 35, "Y 4d": 9, "the rest": 9}, "states_at_the_fermi_level_per_eV_per_atom_of_its_element": {"Y 4d": 0.33, "Rh 4d": 0.85, "Ir 5d": 1.29}}, "ground_state": {"method": "r²SCAN", "program": "our DFT code", "energy_above_hull_meV_per_atom": 54, "magnetic_order": "none"}, "notes_on_the_results": {"notes": ["Within 1.5 eV of the Fermi level the density of states, per eV and atom and averaged over about 0.1 eV, is highest (1.45) at −0.45 eV. Within 1.5 eV of the Fermi level it is lowest (0.36) at +1.45 eV."]}, "run_times": {"this_property": ["Our DFT code, r²SCAN single point with density of states (12 atoms, 8×8×8 k-mesh, 15×15×15 k-mesh for the density of states): 51 s on 16 vCPUs (Intel Xeon)."]}}